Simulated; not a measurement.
{"formula": "MgHf2Cu6", "space_group": "P6/mmm", "property": "relaxed structure and formation energy", "method": {"name": "r²SCAN", "program": "dft", "known_error": "On alloys and other crystals with few anions or none in our tests, it missed measured formation enthalpies by 0.05 eV per atom and volumes by 1.5% on average. Its competing phases and elements may have used any of our builds. Put on one zero, their energies agreed within 0.13 meV per atom in nine of ten, but about one magnetic run in fifty ended in another state."}, "notes": ["A learned potential took the relaxation's first steps, and DFT finished it. No distortion of lower symmetry was looked for, except any that an order of spins or orbitals brings, so the crystal may be unstable against one.", "The values with spin–orbit coupling rest on a further run, with no atom moved. All the others leave it out.", "The hull is built from a list of measured and predicted phases of these elements, in the same method. Most of those were relaxed by a learned potential and then loosely by DFT, which in a few left the potential's cell as it was.", "In our tests the cohesive energies of 22 transition metals missed by 0.4 eV per atom on average, and a compound carries its elements' errors in proportion.", "The states at the Fermi level are averaged over about 0.1 eV.", "The formation energy is relative to hcp Mg, hcp Hf and fcc Cu.", "Our list of phases has no other structure of this formula, so none was compared."], "structure": {"cell": {"a": 7.313, "c": 2.865}, "sites": [["Mg", "1a", 0, 0, 0], ["Hf", "2c", "1/3", "2/3", 0], ["Cu", "6k", 0.3315, 0, 0.5]], "relaxed_in": "r²SCAN", "before_relaxation": {"source": "a calculated one from the Alexandria database", "space_group": "P6/mmm", "cell": {"a": 7.411, "c": 2.861}, "sites": [["Mg", "1a", 0, 0, 0], ["Hf", "2c", "1/3", "2/3", 0], ["Cu", "6k", 0.3316, 0, 0.5]]}}, "values": {"formation_energy_eV_per_atom": -0.06, "energy_above_hull_meV_per_atom": 103, "cohesive_energy_eV_per_atom": 4.26, "band_gap_eV": 0.0, "states_at_fermi_level_per_eV_per_atom": 0.57, "unenhanced_sommerfeld_coefficient_mJ_per_K2_per_mol_of_atoms": 1.34, "density_g_per_cm3": 9.54, "volume_Å3_per_atom": 14.74, "magnetic_order": "none", "formation_energy_with_spin_orbit_eV_per_atom": -0.06, "band_gap_with_spin_orbit_eV": 0.0, "states_at_fermi_level_with_spin_orbit_per_eV_per_atom": 0.58, "dimensions_of_bonding": 3, "is_polar": false, "nearest_neighbours_Å": {"Cu–Cu": 2.42, "Mg–Cu": 2.82, "Hf–Cu": 2.83}, "neighbours": {"Mg": "12 Cu at 2.82 Å and 2 Mg at 2.87 Å", "Hf": "12 Cu at 2.83 Å and 2 Hf at 2.87 Å", "Cu": "5 Cu (2 at 2.42, 1 at 2.46 and 2 at 2.87 Å), 2 Mg at 2.82 Å and 4 Hf at 2.83 Å"}, "lowest_mixture_of_other_formulas": [{"formula": "Hf7Cu10", "space_group": "Cmce", "share_of_atoms": 0.391, "formation_energy_eV_per_atom": -0.19, "structure_is_from": "the Materials Project"}, {"formula": "MgCu2", "space_group": "Fd-3m", "share_of_atoms": 0.333, "formation_energy_eV_per_atom": -0.126, "structure_is_from": "the Materials Project"}, {"formula": "Hf2Cu7", "space_group": "C2/m", "share_of_atoms": 0.276, "formation_energy_eV_per_atom": -0.168, "structure_is_by_analogy": true}], "energy_above_that_mixture_meV_per_atom": 103}, "notes_on_the_results": {"notes": ["No lower state came from starting with parallel or opposed spins."]}, "run_times": {"relaxation_and_ground_state": ["The learned potential PET-MAD, first guess at the structure, which DFT may not use (9 atoms): 19 s on 4 vCPUs (Intel Xeon).", "r²SCAN single point, 10 runs: from 8 s (9 atoms, 432 k-points, light settings) to 38 s (18 atoms, 150 k-points, spin-polarised, light settings) on 4 vCPUs, summing to 3.1 min.", "r²SCAN single point (18 atoms, 216 k-points, spin-polarised, light settings): 21 s on 16 vCPUs (AMD EPYC).", "r²SCAN relaxation (9 atoms, 325 k-points, 5 steps): 17 s on 4 vCPUs (Intel Xeon).", "r²SCAN relaxation (9 atoms, 833 k-points, 5 steps): 7 s on 16 vCPUs (AMD EPYC).", "r²SCAN single point with band energies (9 atoms, 504 k-points, bands at 164 k-points): 8 s on 16 vCPUs (AMD EPYC).", "r²SCAN single point with density of states (9 atoms, 160 k-points, 1,280-point k-mesh for the density of states): 25 s on 4 vCPUs (Intel Xeon).", "r²SCAN+SOC single point with density of states (9 atoms, 160 k-points, 1,280-point k-mesh for the density of states): 16 s on 16 vCPUs (AMD EPYC).", "Together these used 30 vCPU-minutes."]}}